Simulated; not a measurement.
{"material": "amorphous Si₇₇H₂₃ at 2.113 g/cm³", "nominal_atomic_percent": {"H": 23.0, "Si": 77.0}, "how_its_cells_were_made": "Learned potentials (NEPs) cooled 6 melts of about 122 atoms (starting temperature 2000 to 2300 K) at 4.8 to 300 K/ps, at the stated density. Of several coolings of each, the amorphous one of lowest energy was annealed by the learned potential PET-MAD. The amorphous ones were 5 from NEP89 and 1 from the NEP fitted to PBEsol. VASP, in r²SCAN+rVV10 without spin, then relaxed each glass's atoms at 0 K. Springs hindered gas molecules from forming while it was hot. The density is an input. So fast a quench leaves far more dangling bonds than a real film has, and the composition may really crystallise or unmix.", "cell": "Number 4 of 6. One cell's values scatter about the glass's.", "atoms_in_the_cell": {"H": 28, "Si": 94}, "structure": {"method": "A learned potential's quench, last relaxed in r²SCAN+rVV10 by our DFT code.", "cubic_cell_side_angstrom": 12.799, "positions_angstrom": {"H": [[6.83, 8.05, 1.54], [1.36, 2.27, 0.9], [2.13, 8.41, 3.96], [6.1, 9.65, 7.83], [12.72, 3.04, 2.63], [2.72, 6.1, 6.15], [10.76, 9.98, 12.1], [9.72, 6.14, 10.84], [4.66, 5.14, 5.84], [3.91, 0.63, 1.35], [1.83, 3.83, 12.27], [1.89, 5.56, 8.38], [10.08, 1.41, 9.24], [7.56, 8.19, 12.21], [1.71, 4.84, 2.16], [0.95, 5.07, 10.66], [11.25, 7.95, 0.9], [4.82, 0.13, 12.0], [6.96, 5.27, 9.56], [8.97, 8.57, 0.74], [5.82, 0.75, 8.79], [8.52, 2.39, 10.78], [5.48, 7.76, 8.69], [12.78, 7.57, 2.37], [11.87, 6.37, 10.86], [3.65, 8.59, 2.12], [2.19, 11.31, 0.69], [3.82, 7.28, 4.82]], "Si": [[4.68, 12.3, 1.95], [9.75, 2.61, 3.22], [5.95, 11.08, 8.28], [9.86, 0.17, 12.6], [12.26, 2.62, 6.17], [5.08, 11.83, 6.3], [2.9, 1.87, 4.15], [1.43, 0.08, 3.91], [1.74, 2.19, 8.78], [3.97, 5.7, 10.81], [6.47, 6.61, 1.66], [10.49, 0.43, 3.07], [10.91, 11.27, 11.35], [3.07, 2.62, 6.92], [3.35, 5.75, 8.58], [4.6, 4.42, 7.15], [6.73, 8.16, 10.97], [0.38, 0.28, 9.25], [11.45, 4.26, 0.07], [3.57, 2.14, 10.21], [7.55, 2.28, 2.45], [5.98, 11.07, 0.34], [4.55, 8.19, 5.73], [4.25, 10.87, 9.89], [6.73, 7.75, 5.1], [7.6, 12.5, 11.89], [5.78, 2.14, 9.36], [9.07, 9.72, 7.61], [9.04, 3.85, 7.63], [1.84, 5.65, 5.06], [7.59, 9.67, 4.0], [0.94, 9.04, 10.32], [1.22, 7.78, 12.3], [11.11, 5.38, 4.2], [11.54, 3.93, 2.4], [8.42, 9.12, 9.79], [11.36, 10.17, 4.36], [3.54, 7.52, 12.28], [9.6, 5.64, 12.38], [0.13, 5.74, 11.7], [0.46, 8.72, 1.53], [4.15, 7.8, 8.0], [11.45, 9.74, 7.66], [0.51, 1.16, 0.37], [11.43, 1.85, 9.7], [9.87, 7.41, 1.01], [7.36, 5.25, 12.74], [12.11, 7.95, 9.07], [12.64, 0.32, 5.75], [10.54, 12.32, 5.15], [11.9, 10.59, 2.1], [8.44, 0.33, 6.14], [2.4, 9.18, 2.7], [4.51, 1.18, 5.78], [6.3, 5.87, 10.77], [2.72, 9.43, 8.83], [1.79, 12.21, 12.36], [9.81, 11.55, 1.62], [6.69, 3.55, 7.7], [4.62, 3.81, 0.86], [9.65, 6.1, 7.74], [12.62, 0.02, 2.26], [11.37, 1.99, 12.07], [7.17, 1.88, 11.21], [12.05, 5.92, 7.75], [1.5, 3.37, 5.32], [10.15, 3.56, 5.43], [3.64, 10.33, 5.44], [6.77, 3.07, 0.38], [7.63, 10.82, 1.96], [7.24, 5.9, 3.72], [8.74, 7.84, 6.34], [1.74, 10.1, 6.8], [8.17, 11.83, 8.08], [12.69, 8.94, 5.84], [6.76, 0.06, 2.9], [2.84, 5.39, 2.98], [4.26, 6.19, 1.29], [6.42, 3.63, 3.97], [4.19, 3.48, 3.1], [9.63, 8.64, 4.35], [9.95, 7.41, 9.71], [8.86, 11.35, 10.26], [4.93, 9.45, 11.67], [3.25, 3.73, 11.85], [3.65, 12.79, 11.08], [12.61, 6.59, 5.53], [0.13, 11.64, 7.48], [3.06, 11.26, 3.39], [7.0, 11.73, 4.96], [6.68, 2.17, 5.84], [9.46, 6.64, 3.19], [0.36, 11.31, 10.8], [12.54, 3.49, 8.38]]}}, "density": {"method": "It's an input.", "g_per_cm3": 2.11}, "pressure": {"method": "The static pressure at that density, in r²SCAN+rVV10 by our DFT code.", "known_error": "It was within 1.5 GPa of VASP's in 19 films. It depends on the quench, and isn't a prediction of a deposited film's stress.", "gpa": 1.5}, "thermal_conductivity": {"method": "Calculated by the harmonic theory of Allen and Feldman, in r²SCAN+rVV10 without spin, by our plane-wave PAW DFT code. That relaxed the cell's atoms again at its volume, to 0.003 eV/Å, and found its force constants by perturbation theory, at 500 eV and the k-point (¼, ¼, ¼). They were interpolated to 4×4×4 wavevectors, with the long-ranged forces of the Born charges. A mode's diffusivity sums its couplings to the others by the heat flux, and we gave that sum's delta function a Gaussian's standard deviation of 1.1 meV, which is four spacings of the lower half of the modes. The modes have Bose–Einstein statistics, and the structure is frozen at every temperature. Anharmonicity, the long free paths of sound waves, any electrons' heat and a film's interfaces are left out.", "known_error": "It failed its check, and can read far too low. For 17 films of silicon nitride, silicon and carbon at room temperature, it gave a median 0.7 of the measured value, and 0.4 to 1.0 for eight in ten. It told them apart no better than one constant does. Hydrogenated silicon came out at a third of the measured value, and a bulk diamond-like carbon at under a tenth. Three carbon films read 0.8 to 1.5 at room temperature, and 0.4 to 0.9 at 100 K.", "cautions": ["Some of these results are doubtful; see the notes after them."], "at_300_k_w_per_m_k": 0.614, "along_x_y_and_z_at_300_k_w_per_m_k": [0.656, 0.624, 0.563], "by_temperature_w_per_m_k": {"100 K": 0.383, "150 K": 0.489, "200 K": 0.551, "250 K": 0.59, "300 K": 0.614, "400 K": 0.642, "500 K": 0.657, "600 K": 0.665}, "notes_on_the_results": {"cautions": ["In this cell, halving or doubling the Gaussian changes the value at 100 K by 15%."]}}, "dielectric_response": {"method": "Perturbation theory in r²SCAN+rVV10 by our DFT code, on a shifted 2×2×2 mesh, with the ions' part from the harmonic modes at Γ. One soft mode can dominate that part in a cell.", "known_error": "These weren't checked against measurements, and defect levels in a quenched cell's gap can inflate them. In 16 cells the electronic constant was a median 7% above that of a method in VASP, and the static one 11%.", "electronic_dielectric_constant": 13.0, "static_dielectric_constant": 14.1, "mean_born_charges_e": {"H": -0.67, "Si": 0.2}}, "run_times": ["r²SCAN+rVV10 relaxation, perturbation theory with a field and Allen–Feldman sums in our DFT code (122 atoms): 1,768 s on 16 vCPUs (AMD EPYC)."]}